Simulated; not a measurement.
{"formula": "Ac3AuO6", "space_group": "P2/m", "property": "band gap under pressure", "method": {"name": "r²SCAN, from cells of slightly less and more volume with the shape and atoms relaxed, at 0 K", "program": "dft", "known_error": "In our tests of r²SCAN on nine mostly stiff crystals without moments, the gap's dE/d ln V was on average 1.0 eV from the measured one and its dE/dP 7 meV per GPa, though a soft crystal's error per GPa can be many times that."}, "notes": ["The slopes leave out spin–orbit coupling, which can change them.", "The remaining notes are on the crystal's structure and ground state.", "In our tests on compounds of Rh, Ir, Pd, Pt or Au with oxygen or a halogen, the gap in r²SCAN was typically 30 to 50% narrower than HSE06's, which may itself be too wide."], "values": {"gap_slope_with_pressure_meV_per_GPa": 21.0, "gap_slope_with_log_volume_eV": -2.3, "least_direct_gap_slope_with_log_volume_eV": -3.14, "hydrostatic_bulk_modulus_GPa": 110}, "structure": {"cell": {"a": 4.155, "b": 5.884, "c": 7.173, "beta": 104.05}, "sites": [["Au", "1a", 0, 0, 0], ["Ac", "1c", 0, 0, 0.5], ["Ac", "2n", 0.3874, 0.5, 0.2218], ["O", "2l", 0.5, 0.2546, 0.5], ["O", "4o", 0.1337, 0.2459, 0.8375]], "relaxed_in": "r²SCAN", "starting_structure": "a guess, made by putting other elements into another crystal's structure, and relaxing or resizing it with learned potentials"}, "ground_state": {"method": "r²SCAN", "program": "dft", "energy_above_hull_meV_per_atom": 0, "band_gap_eV": 2.12, "band_gap_with_spin_orbit_eV": 2.09, "magnetic_order": "none"}, "notes_on_the_results": {"notes": ["With 2% less and more volume (steps of 0.02 in ln V), and the shape and atoms relaxed, the pressure changes by +2.31 and −2.08 GPa, which is a bulk modulus of 110 GPa. Each 1% of volume changes a by 0.25%, b by 0.24% and c by 0.42%, and the angles too.", "The r²SCAN gap changes by +46 meV when squeezed and by −47 meV when stretched, so dE/d ln V is −2.30 eV and dE/dP is 21.0 meV per GPa.", "The least direct gap changes by +62 meV when squeezed and by −64 meV when stretched, so its dE/d ln V is −3.14 eV and its dE/dP is 28.6 meV per GPa.", "The remaining notes are on the crystal's structure and ground state.", "The crystal's relaxation began in space group P-1 with 10 atoms in the primitive cell, and ended within 0.03 Å of the higher symmetry of space group P2/m."]}, "run_times": {"this_property": ["r²SCAN relaxation in a fixed cell, 9 runs (10 atoms, 216 k-points): from 11 s (1 step) to 99 s (6 steps) on 16 vCPUs, summing to 7.6 min.", "r²SCAN single point with band energies, 2 runs (10 atoms, 60 k-points): 9 s (bands at 56 k-points) and 12 s (bands at 82 k-points) on 4 vCPUs (AMD EPYC).", "r²SCAN single point with band energies (10 atoms, 60 k-points, bands at 105 k-points): 5 s on 16 vCPUs (AMD EPYC).", "Together these used 2.1 vCPU-hours."]}}